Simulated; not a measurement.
{"material": "amorphous SiO₂/largely crystalline HfO₂ with an oxide layer of 75% Ac and 25% Ga", "family": "dipole layers between amorphous silica and largely crystalline hafnia", "design": {"dopant": "Ac", "codopant": "Ga", "share": 25}, "added_cations_1e14_per_cm2": {"Ac": 5.44, "Ga": 1.81}, "method": "Learned potentials made this structure. NEP89 quenched the two films, and PET-MAD relaxed them, and then, with every mass set to 25 u, melted the middle of the stack at 5000 K, held it at 3200 K for 4.5 ps, cooled it to 1400 K in 9 ps and then to 100 K, and relaxed it. r²SCAN at 500 eV (PAW, Γ point, dipole correction) then relaxed it for up to 12 steps, towards 0.12 eV/Å. Atoms tagged 0 stayed where the potentials put them, and those tagged 2 moved as one body. The undoped stacks' and crystalline oxides' values were calculated beforehand in the DFT code, with the same PAW files. A threshold shift is the vacuum step of a blank, which is the same stack with a layer of HfO₂, less this stack's.", "check_against_measurements": "This method missed its check: for six elements, differences between mean shifts were 0.32 V off, where 0.25 was allowed and predicting no change gives 0.44. That supports a large change's direction, and not its size. The other quantities are unchecked. No measured shift was compared for Ac. No measured shift was compared for Ga.", "limits": "There is no silicon channel, gate metal or fixed charge, and the layer was put at the interface by hand. The potentials have no explicit long-range electrostatics. PET-MAD's energies favour large dipoles more than r²SCAN's do, so it probably exaggerates differences between layers. The slab's free faces can set its gap. The melt's height is fixed by an assumed volume for each oxide, which the added thickness mostly repeats.", "note": "This is one small glass. Its step scatters from glass to glass by 0.6 to 1.2 V, depending on the layer, so only the mean of many is a prediction. A state's shares are as the DFT code divides it among the atoms, and another division would give other shares.", "zero_of_the_shifts": "The blank only adds HfO₂ to HfO₂, which should shift nothing, yet its vacuum step lies 0.26 ± 0.05 V from that of the stack with no layer, for an unknown cause. So the zero of these shifts is unsure by about that much, and those from the blank were mostly more negative than the measured ones.", "threshold_shift_of_all_cells_V": {"mean": -0.491, "standard_error": 0.072, "cells": 126, "mean_from_the_stack_with_no_layer": -0.238}, "r2SCAN": {"vacuum_step_hafnia_less_silica_eV": -0.926, "slab_gap_eV": 4.203, "highest_filled_state_shares": {"O": 0.95, "Si": 0.0, "Hf": 0.03, "Ac": 0.01, "Ga": 0.0}, "lowest_empty_state_shares": {"O": 0.46, "Si": 0.01, "Hf": 0.48, "Ac": 0.05, "Ga": 0.01}, "threshold_shift_V": -0.567, "largest_force_left_eV_per_angstrom": 0.117, "dopants": {"Ac": {"effective_coordination_number": 5.99, "oxygen_bond_angstrom": 2.544, "share_of_its_oxygens_on_Si": 0.15, "share_of_its_oxygens_on_Hf": 0.78}, "Ga": {"effective_coordination_number": 3.96, "oxygen_bond_angstrom": 1.854, "share_of_its_oxygens_on_Si": 0.25, "share_of_its_oxygens_on_Hf": 0.5}}, "Si_O_Si_bridges": 44, "oxygens_on_one_Si": 7, "O_O_bonds": 0}, "HSE06_on_that_structure": {"vacuum_step_hafnia_less_silica_eV": -1.06, "slab_gap_eV": 5.207}, "structure_from_the_learned_potentials": {"cell_angstrom": [10.5, 10.5, 30.0], "elements": "O Si Si O O Si Si O O Si O O Si O O O O O Si O O O O O O O O O Si O O Si O O O Si Si O O O Si O O O Si O O Si O O Si Si Si O Si O O O O Si O O Si Si Si O Si Si O O O O Hf Hf O Hf Hf O O O Hf Hf O O O O O O O O O O Hf O O O Hf Hf Hf O O O O O O Hf O Hf O O O O O O O O O Hf Hf Hf O O O Hf O O O Hf O O Hf Hf Hf O O Hf O O Hf O O Hf O Hf O O O Ac O Ac Ac O O Ga O Ga O O O O Ac Ac Ac O", "tags": "10001011111010010011000010101010111011110000100001011100011010100010011012111211221212221212222112122111222112121122222121111112121121222211112211111111111111111111", "positions_angstrom": [[10.297, 10.317, 10.38], [2.773, 7.508, 6.29], [5.548, 6.995, 7.094], [3.584, 1.217, 8.035], [2.396, 1.418, 10.497], [3.217, 6.475, 8.801], [0.268, 4.446, 12.225], [3.106, 5.535, 12.775], [4.018, 9.958, 9.797], [4.237, 10.489, 13.076], [8.443, 2.44, 9.446], [2.497, 7.604, 7.89], [1.854, 1.708, 12.007], [8.548, 8.969, 6.132], [0.393, 4.509, 6.869], [8.934, 6.898, 10.964], [6.854, 7.806, 7.606], [10.115, 5.268, 9.232], [3.741, 1.066, 9.614], [3.627, 9.232, 12.227], [9.142, 8.653, 8.703], [6.147, 5.694, 6.333], [2.276, 0.732, 5.903], [8.913, 0.657, 7.669], [5.84, 8.416, 10.96], [10.33, 0.14, 5.525], [0.533, 0.879, 12.494], [8.212, 4.478, 7.576], [10.039, 10.177, 11.997], [4.796, 1.503, 5.753], [9.363, 3.9, 11.551], [2.027, 4.667, 6.823], [3.488, 7.11, 10.465], [8.383, 10.217, 12.261], [4.902, 2.148, 10.066], [0.05, 9.358, 9.123], [5.375, 3.7, 9.774], [3.167, 1.292, 12.976], [5.717, 0.324, 12.413], [10.413, 8.863, 12.831], [6.69, 4.342, 7.033], [7.545, 0.778, 5.409], [4.416, 7.71, 6.138], [2.776, 3.269, 6.413], [7.127, 0.583, 11.617], [5.593, 3.934, 8.176], [2.401, 5.958, 5.855], [9.656, 5.201, 7.684], [9.346, 6.672, 7.073], [7.535, 2.113, 11.912], [8.824, 0.057, 6.137], [4.114, 5.759, 11.562], [10.339, 6.542, 10.305], [0.66, 7.901, 9.794], [1.202, 10.078, 6.23], [2.55, 5.073, 8.311], [4.798, 6.534, 8.455], [0.789, 5.717, 11.361], [4.168, 4.624, 10.383], [6.364, 1.635, 6.166], [6.781, 4.107, 10.502], [6.475, 1.238, 7.748], [8.097, 3.203, 10.848], [3.366, 1.736, 6.52], [7.773, 1.135, 8.732], [0.888, 9.844, 7.821], [4.317, 8.729, 10.823], [8.456, 7.984, 7.398], [6.737, 3.186, 5.921], [5.548, 5.982, 12.154], [7.208, 0.278, 10.011], [1.851, 8.677, 5.637], [1.135, 6.192, 20.516], [4.603, 2.166, 24.165], [10.309, 7.642, 20.125], [4.728, 3.91, 20.443], [0.986, 9.304, 20.299], [2.852, 1.018, 24.589], [2.805, 10.131, 20.91], [2.19, 2.537, 17.838], [2.85, 10.083, 23.062], [6.355, 10.082, 23.06], [3.394, 2.304, 20.392], [4.602, 3.419, 22.583], [2.484, 4.961, 15.516], [6.355, 8.709, 24.53], [9.853, 8.708, 24.541], [8.114, 8.671, 22.579], [3.321, 8.333, 17.182], [2.85, 6.27, 24.59], [6.363, 0.078, 21.015], [4.603, 0.694, 22.774], [9.85, 4.828, 23.066], [8.102, 5.947, 22.77], [6.354, 1.017, 24.588], [8.014, 5.992, 18.761], [7.777, 6.467, 20.637], [4.602, 7.416, 24.162], [9.604, 4.699, 18.291], [1.094, 8.67, 22.579], [8.105, 3.421, 22.582], [4.836, 10.195, 18.684], [6.503, 4.89, 20.962], [5.006, 4.274, 15.1], [1.102, 0.698, 22.773], [2.849, 4.83, 23.068], [4.601, 5.944, 22.776], [6.234, 0.745, 17.739], [4.621, 5.292, 18.914], [6.354, 3.458, 24.536], [6.481, 9.781, 16.412], [8.104, 0.697, 22.77], [5.792, 2.328, 19.643], [9.968, 9.606, 16.042], [1.101, 3.419, 22.586], [2.848, 8.71, 24.53], [6.352, 6.269, 24.589], [8.104, 2.164, 24.164], [6.352, 4.831, 23.065], [4.516, 7.334, 18.994], [4.603, 8.669, 22.579], [8.136, 0.458, 18.298], [2.58, 7.497, 19.901], [0.586, 5.479, 15.512], [1.098, 5.006, 18.927], [9.946, 10.353, 20.921], [1.831, 0.437, 15.95], [8.104, 7.416, 24.161], [9.693, 5.19, 20.846], [9.848, 3.456, 24.54], [1.528, 9.165, 16.601], [4.547, 0.594, 20.438], [1.099, 7.417, 24.163], [2.777, 4.748, 20.906], [9.849, 6.265, 24.591], [9.853, 10.078, 23.064], [9.852, 1.013, 24.591], [1.1, 5.945, 22.775], [4.872, 8.6, 15.938], [10.353, 2.601, 19.373], [0.838, 9.784, 18.369], [1.736, 3.162, 19.581], [2.852, 3.459, 24.541], [1.101, 2.164, 24.168], [5.394, 2.243, 16.809], [4.808, 7.195, 14.644], [1.412, 3.25, 12.246], [8.256, 1.698, 20.469], [8.153, 3.37, 17.893], [7.327, 7.37, 12.469], [8.296, 8.237, 17.27], [5.761, 7.297, 17.336], [10.434, 4.941, 13.731], [9.977, 8.435, 14.54], [9.838, 6.259, 16.996], [3.923, 5.59, 14.427], [4.351, 10.175, 14.644], [6.146, 7.517, 20.111], [10.471, 3.831, 16.551], [8.336, 7.671, 14.827], [6.235, 4.6, 17.07], [10.232, 1.464, 17.141], [3.305, 2.456, 15.661], [0.996, 7.588, 15.291]]}, "structure_after_r2SCAN": {"cell_angstrom": [10.5, 10.5, 30.0], "elements": "O Si Si O O Si Si O O Si O O Si O O O O O Si O O O O O O O O O Si O O Si O O O Si Si O O O Si O O O Si O O Si O O Si Si Si O Si O O O O Si O O Si Si Si O Si Si O O O O Hf Hf O Hf Hf O O O Hf Hf O O O O O O O O O O Hf O O O Hf Hf Hf O O O O O O Hf O Hf O O O O O O O O O Hf Hf Hf O O O Hf O O O Hf O O Hf Hf Hf O O Hf O O Hf O O Hf O Hf O O O Ac O Ac Ac O O Ga O Ga O O O O Ac Ac Ac O", "tags": "10001011111010010011000010101010111011110000100001011100011010100010011012111211221212221212222112122111222112121122222121111112121121222211112211111111111111111111", "positions_angstrom": [[10.316, 10.356, 10.343], [2.773, 7.508, 6.29], [5.548, 6.995, 7.094], [3.584, 1.217, 8.035], [2.42, 1.363, 10.465], [3.217, 6.475, 8.801], [0.375, 4.431, 12.161], [3.218, 5.59, 12.751], [4.038, 9.926, 9.742], [4.305, 10.471, 13.031], [8.483, 2.423, 9.431], [2.497, 7.604, 7.89], [1.924, 1.688, 11.978], [8.548, 8.969, 6.132], [0.393, 4.509, 6.869], [8.999, 6.87, 11.013], [6.854, 7.806, 7.606], [10.115, 5.268, 9.232], [3.769, 1.033, 9.602], [3.662, 9.233, 12.183], [9.142, 8.653, 8.703], [6.147, 5.694, 6.333], [2.276, 0.732, 5.903], [8.913, 0.657, 7.669], [5.87, 8.411, 10.912], [10.33, 0.14, 5.525], [0.584, 0.893, 12.474], [8.212, 4.478, 7.576], [10.108, 10.18, 11.961], [4.796, 1.503, 5.753], [9.451, 3.864, 11.524], [2.027, 4.667, 6.823], [3.505, 7.096, 10.437], [8.46, 10.213, 12.254], [4.934, 2.109, 10.056], [0.05, 9.358, 9.123], [5.404, 3.664, 9.774], [3.253, 1.281, 12.917], [5.786, 0.308, 12.376], [10.546, 8.841, 12.695], [6.69, 4.342, 7.033], [7.545, 0.778, 5.409], [4.416, 7.71, 6.138], [2.776, 3.269, 6.413], [7.201, 0.571, 11.613], [5.593, 3.934, 8.176], [2.401, 5.958, 5.855], [9.656, 5.201, 7.684], [9.346, 6.672, 7.073], [7.621, 2.095, 11.914], [8.824, 0.057, 6.137], [4.19, 5.756, 11.505], [10.373, 6.538, 10.31], [0.671, 7.907, 9.775], [1.202, 10.078, 6.23], [2.55, 5.073, 8.311], [4.798, 6.534, 8.455], [0.892, 5.691, 11.28], [4.194, 4.593, 10.356], [6.364, 1.635, 6.166], [6.819, 4.043, 10.481], [6.475, 1.238, 7.748], [8.16, 3.189, 10.842], [3.366, 1.736, 6.52], [7.773, 1.135, 8.732], [0.888, 9.844, 7.821], [4.353, 8.717, 10.786], [8.456, 7.984, 7.398], [6.737, 3.186, 5.921], [5.644, 5.954, 12.041], [7.244, 0.27, 10.007], [1.851, 8.677, 5.637], [1.559, 6.211, 20.343], [5.013, 2.17, 23.99], [10.742, 7.659, 19.915], [5.119, 3.894, 20.253], [1.4, 9.321, 20.082], [3.262, 1.021, 24.414], [3.21, 10.14, 20.74], [2.577, 2.514, 17.727], [3.26, 10.087, 22.886], [6.765, 10.085, 22.884], [3.784, 2.307, 20.244], [5.012, 3.422, 22.408], [2.864, 5.085, 15.442], [6.765, 8.713, 24.354], [10.263, 8.712, 24.366], [8.523, 8.674, 22.403], [3.646, 8.349, 16.998], [3.26, 6.274, 24.415], [6.756, 0.068, 20.848], [5.013, 0.698, 22.599], [10.26, 4.832, 22.89], [8.512, 5.95, 22.595], [6.763, 1.02, 24.413], [8.43, 5.947, 18.582], [8.187, 6.409, 20.449], [5.012, 7.42, 23.986], [10.043, 4.687, 18.09], [1.504, 8.674, 22.403], [8.515, 3.424, 22.406], [5.216, 10.191, 18.503], [6.903, 4.86, 20.791], [5.358, 4.35, 14.883], [1.511, 0.701, 22.597], [3.259, 4.833, 22.893], [5.011, 5.947, 22.6], [6.586, 0.767, 17.529], [5.012, 5.281, 18.755], [6.764, 3.462, 24.361], [6.8, 9.805, 16.202], [8.514, 0.701, 22.594], [6.173, 2.301, 19.437], [10.303, 9.58, 15.885], [1.511, 3.423, 22.41], [3.258, 8.713, 24.354], [6.762, 6.272, 24.413], [8.514, 2.168, 23.988], [6.762, 4.834, 22.89], [4.919, 7.316, 18.829], [5.013, 8.672, 22.403], [8.47, 0.448, 18.102], [2.998, 7.512, 19.748], [0.963, 5.554, 15.36], [1.522, 5.003, 18.782], [10.384, 10.371, 20.764], [2.114, 0.511, 15.754], [8.514, 7.42, 23.986], [10.107, 5.225, 20.705], [10.258, 3.46, 24.364], [1.876, 9.219, 16.369], [4.945, 0.596, 20.25], [1.509, 7.421, 23.987], [3.194, 4.761, 20.754], [10.259, 6.268, 24.415], [10.262, 10.082, 22.888], [10.262, 1.017, 24.415], [1.51, 5.949, 22.599], [5.216, 8.606, 15.806], [10.713, 2.645, 19.193], [1.252, 9.821, 18.174], [2.107, 3.156, 19.442], [3.262, 3.463, 24.366], [1.511, 2.167, 23.992], [5.778, 2.27, 16.59], [5.216, 7.264, 14.428], [1.518, 3.239, 12.158], [8.628, 1.713, 20.279], [8.591, 3.366, 17.63], [7.374, 7.433, 12.541], [8.642, 8.258, 17.207], [6.111, 7.295, 17.17], [10.618, 4.921, 13.671], [10.255, 8.381, 14.425], [10.312, 6.313, 16.886], [4.262, 5.67, 14.286], [4.488, 10.151, 14.583], [6.578, 7.5, 19.913], [10.944, 3.87, 16.388], [8.652, 7.588, 14.782], [6.649, 4.609, 16.841], [10.568, 1.489, 16.926], [3.62, 2.555, 15.545], [1.369, 7.627, 15.045]]}, "run_times": ["melt and quench of 2 cells with the learned potential PET-MAD, 64 runs (164 atoms): 3,773 to 7,438 s each on 4 vCPUs (AMD EPYC).", "r²SCAN relaxation, 128 runs (164 atoms): 340 to 8,489 s each on 16 vCPUs (AMD EPYC, Intel Xeon).", "HSE06 single point, 4 runs (164 atoms): 819 to 1,460 s each on 16 vCPUs (AMD EPYC)."]}